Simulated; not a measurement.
{"formula": "NbN", "space_group": "Fm-3m", "property": "relaxed structure and ground state", "method": {"name": "OFR2", "program": "VASP 6.6.1", "in_general": "The crystal is relaxed with density functional theory in VASP, a plane-wave PAW code, using OFR2, a meta-GGA functional that takes the density's Laplacian in place of the orbitals' kinetic energy, with spin. DFT starts from a learned potential's guess (PET-MAD or PET-OMat) where that lies near the starting structure, and from the starting structure too where the guess goes far. A few collinear magnetic orders are tried wherever a moment survives, and the relaxation keeps the starting symmetry unless such an order lowers it. All this is at 0 K, for perfectly ordered crystals, without zero-point energy, spin–orbit coupling, a Hubbard U or long-range dispersion forces. VASP gives the energies, forces and stresses, and our own optimiser moves the atoms and the cell, with the stress corrected for the finite cutoff. In our tests 14 of 17 magnets with up to four atoms gave a result, for 4 to 38 core-hours each, and most larger ones hadn't after three hours on 16 CPUs. Its stress missed its energy's slope by enough to move the volumes of elemental H, Mn and Fe by 4 to 5%, and its forces on Zr were noisy by up to 0.08 eV/Å. Two elements that it doesn't take here converged in it to energies that seem too low by over 0.1 eV per atom, and a compound could do the same.", "caveats": ["In our tests this functional took one or more elements, which it isn't run on, to energies that seem too low by over 0.1 eV per atom. A compound could do the same."]}, "structure": {"cell": {"a": 4.401}, "sites": [["Nb", "4a", 0, 0, 0], ["N", "4b", 0.5, 0.5, 0.5]], "relaxed_in": "OFR2", "starting_structure": "a measured one from the Crystallography Open Database", "before_relaxation": {"space_group": "Fm-3m", "cell": {"a": 4.382}, "sites": [["Nb", "4a", 0, 0, 0], ["N", "4b", 0.5, 0.5, 0.5]]}}, "values": {"volume_Å3_per_atom": 10.65, "density_g_per_cm3": 8.33, "formation_energy_eV_per_atom": -1.144, "band_gap_eV": 0.0, "magnetic_order": "none"}, "measured": ["Measured at an unlisted temperature: a = 4.382 Å (Yen et al., Journal of Applied Physics 38, 2268, 1967; COD 1539407). The relaxed volume is 1.3% larger."], "notes_on_the_results": {"notes": ["Relaxed NbN: space group Fm-3m, 2 atoms in the primitive cell, 10.65 Å³ per atom, 8.33 g/cm³", "Neighbours: Nb has 6 N at 2.20 Å and 12 Nb at 3.11 Å [NbN₆ octahedron]. N has 6 Nb at 2.20 Å.", "Formation energy: −1.144 eV per atom, from bcc Nb (space group Im-3m) and N₂ molecules.", "Magnetism: no moments. No lower state came from starting with parallel spins.", "Band gap (OFR2): none, so it is a metal. The density of states at the Fermi level, averaged over about 0.1 eV, is 0.45 per eV per atom."]}, "run_times": {"this_calculation": ["VASP, OFR2 single point, 3 runs (2 atoms, light settings): from 70 s (6×6×6 k-mesh, spin-polarised) to 96 s (12×12×12 k-mesh, spin-polarised) on 4 vCPUs, summing to 4.0 min.", "The learned potential PET-OMat, finite-difference Hessian to precondition DFT's relaxation, 2 runs (2 atoms): 10 to 12 s each on 4 vCPUs.", "VASP, OFR2 relaxation, 2 runs (2 atoms, 3 steps): 2.0 min (13×13×13 k-mesh) and 2.4 min (17×17×17 k-mesh) on 4 vCPUs.", "VASP, OFR2 single point with band energies (2 atoms, 2,000 k-points, bands at 177 k-points): 98 s on 4 vCPUs (Intel Xeon).", "Together these used 42 vCPU-minutes."]}}